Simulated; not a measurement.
{"formula": "Ti3Se3S", "space_group": "P6_3/m", "property": "electric field gradients and quadrupole couplings", "method": {"name": "r²SCAN", "program": "dft", "known_error": "In our tests on 74 crystals, 83 quadrupole couplings of various elements lay typically 10% from the measured ones, and within 25% four times in five, though small ones can be far off."}, "notes": ["The gradients are for atoms at rest. Vzz is the tensor's principal value of largest size. A coupling is the size of eQVzz/h, for the isotope's tabulated quadrupole moment Q (Stone, IAEA, INDC(NDS)-0833, 2021)."], "caution": "Some of these results are doubtful; see the notes after them.", "structure": {"cell": {"a": 9.787, "c": 3.49}, "sites": [["Ti", "6h", 0.4954, 0.1389, 0.25], ["Se", "6h", 0.3499, 0.3036, 0.25], ["S", "2c", "1/3", "2/3", 0.25]], "relaxed_in": "r²SCAN", "starting_structure": "a calculated one, made by putting other elements into a structure from the Materials Project or the Crystallography Open Database and relaxing it with the learned potential PET-OMat"}, "values": {"sites": {"Ti": {"Vzz_1e21_V_per_m2": 2.87, "asymmetry": 0.88, "Vzz_axis": "along c", "isotope": "49Ti", "quadrupole_coupling_size_MHz": 17.2, "highest_NQR_line_MHz": 3.37}, "Se": {"Vzz_1e21_V_per_m2": 3.92, "asymmetry": 0.61}, "S": {"Vzz_1e21_V_per_m2": 2.7, "asymmetry": 0.0, "isotope": "33S", "quadrupole_coupling_size_MHz": 4.54, "highest_NQR_line_MHz": 2.27}}}, "ground_state": {"method": "r²SCAN", "program": "dft", "energy_above_hull_meV_per_atom": 0, "magnetic_order": "none"}, "notes_on_the_results": {"notes": ["At Se and S, a coarser mesh of k-points may change the gradient by up to a quarter, or by 0.04 × 10²¹ V/m² where it is small.", "Where the asymmetry is near 1, Vzz's sign and axis say little."]}, "run_times": {"this_property": ["r²SCAN single point with electric field gradients, 2 runs (14 atoms): 8 s (350 k-points) and 18 s (882 k-points) on 16 vCPUs (AMD EPYC)."]}}